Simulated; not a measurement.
{"formula": "NaNO2", "space_group": "Imm2", "property": "the elastic constants, and the bulk, shear and Young's moduli", "method": {"name": "small strains, starting from the crystal as relaxed in r²SCAN", "program": "our DFT code", "run_in": "r²SCAN", "as_run": ["Our DFT code strained the relaxed crystal, in r²SCAN."], "by_quantity": ["bulk modulus: r²SCAN, Hill's mean"], "in_general": "The cell is strained slightly along each independent direction, its atoms are relaxed, and the elastic constants are read from the stresses, in the ground state's own method and magnetic order. The moduli are Hill's means for a dense polycrystal at 0 K. They say how a perfect crystal gives at first, and nothing of when it yields or breaks. Our DFT code, VASP or ABINIT gives the forces and stresses, and our own scripts fit the constants to them. Outside our DFT code they also relax the atoms, and they correct VASP's stress for its cutoff."}, "notes": ["Our DFT code strained the relaxed crystal, in r²SCAN."], "caution": "Some of these results are doubtful; see the notes after them.", "structure": {"cell": {"a": 3.488, "b": 5.389, "c": 5.514}, "sites": [["Na", "2a", 0, 0, 0], ["N", "2a", 0, 0, 0.4639], ["O", "4d", 0, 0.1959, 0.5875]], "relaxed_in": "r²SCAN", "starting_structure": "a measured one from the Crystallography Open Database"}, "values": {"bulk_modulus_in_GPa": 30, "shear_modulus_in_GPa": 13, "Young's_modulus_in_GPa": 34}, "notes_on_the_results": {"notes": ["Elastic constants in GPa (atoms relaxed under strains of about 1%, x along a and y in the plane of a and b): C₁₁ = 37.2, C₁₂ = 24.7, C₁₃ = 11.6, C₂₂ = 79.2, C₂₃ = 15.2, C₃₃ = 71.7, C₄₄ = 15.2, C₅₅ = 5.2, C₆₆ = 10.3.", "A polycrystal, by Hill's mean: bulk modulus 30.5 GPa, shear modulus 13.0 GPa, Young's modulus 34.1 GPa, Poisson's ratio 0.31. The crystal is so anisotropic that the mean is only a rough guide, since Reuss's and Voigt's bounds put the shear modulus between 10.8 and 15.2 GPa."]}, "run_times": {"this_calculation": ["Our DFT code, r²SCAN relaxation in a fixed cell for the elastic constants, 7 runs (4 atoms, 384 k-points): from 5 s (2 steps) to 22 s (6 steps) on 4 vCPUs (AMD EPYC), summing to 1.9 min."]}}